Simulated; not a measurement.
{"formula": "Cs2TlMoF6", "space_group": "Fm-3m", "property": "refractive index and optical absorption", "method": {"name": "r²SCAN+U by independent particles, moved to HSE06's gap, without excitons, local fields, phonons or spin–orbit coupling", "program": "dft", "known_error": "We have no test on magnets, and in our tests on 54 other crystals with direct gaps over 1.2 eV, it missed the refractive index measured below the gap by 3% on average."}, "notes": ["Spin–orbit coupling, which is left out, may change the gap and this spectrum.", "The onsets share the error of HSE06's gap. In our one test on a magnet of a 4d or 5d metal HSE06's gap was about 2 eV wider than the measured one, and in 44 magnetic insulators of 3d metals it missed by 0.7 eV on average.", "Coordinates of k are in the reciprocal axes of the conventional cell.", "The remaining notes are on the crystal's structure and ground state.", "The gap in r²SCAN+U may be too narrow, but a U on Mo or W can also open a gap in a crystal that is really a metal.", "r²SCAN+U can choose the wrong magnetic order, or give one to a crystal that really has none."], "caution": "The crystal's structure or ground state is in some doubt; see the notes after the results.", "values": {"refractive_index_at_long_wavelengths": 1.67, "electronic_permittivity": 2.8, "refractive_index_at_589_nm": 1.7, "abbe_number": 33, "onset_of_direct_absorption_at_1_per_μm_eV": 4.2, "onset_above_band_gap_eV": 0.31, "onset_of_direct_absorption_at_10_per_μm_eV": 5.59, "direct_absorption_at_589_nm_per_μm": 0, "efficiency_of_an_ideal_solar_cell_0.5_μm_thick_by_direct_absorption_percent": 0.0}, "structure": {"cell": {"a": 9.421}, "sites": [["Cs", "8c", 0.25, 0.25, 0.25], ["Tl", "4a", 0, 0, 0], ["Mo", "4b", 0.5, 0.5, 0.5], ["F", "24e", 0.2808, 0, 0]], "relaxed_in": "r²SCAN+U (U = 2.7 eV on Mo)", "starting_structure": "a measured one from the Crystallography Open Database"}, "ground_state": {"method": "r²SCAN+U", "program": "dft", "energy_above_hull_meV_per_atom": 0, "magnetic_order": "ferromagnetic", "kind_of_order_is_decided_in_this_method": false}, "notes_on_the_results": {"notes": ["Every transition is moved down by 0.12 eV, which makes the least direct gap 3.93 eV, as in HSE06. The band gap in HSE06 is 3.89 eV, and without phonons nothing is absorbed between the two.", "The transition across r²SCAN+U's least direct gap, at a point near k = (0.5, 0, 0), is weak: its Kane energy 2|p|²/m is 0.13 eV, as a mean over polarisations. That is summed over the 2 transitions within about 0.03 eV of the lowest. The first transition at that point whose mean Kane energy is 1 eV or more lies 1.69 eV higher.", "Up to 11 eV, the mean ε₂, smoothed, has peaks of 3.8 at 5.9 eV, 2.8 at 8.6 eV and 2.1 at 10.3 eV.", "In a magnet one shift for all transitions is crude, and those within an ion's own shell, which colour many such crystals, are missing. With Tl, spin–orbit coupling could lower the edge by anything from almost nothing to about 1.2 eV, depending on which states form it. If p, d or f levels of Tl form a band edge, spin–orbit coupling mixes them, which can brighten a weak or forbidden transition, though not one that parity forbids.", "The remaining notes are on the crystal's structure and ground state.", "The magnetic order is undecided, since the lowest states are too close to rank with confidence.", "The gap depends on the order: in r²SCAN+U and on the same k-points, another state, with opposed spins and no net moment, has a gap that is 0.11 eV wider."]}, "run_times": {"this_property": ["HSE06 single point with band energies (10 atoms, 3×3×3 k-mesh, bands at 5 k-points, spin-polarised): 25 s on 16 vCPUs (AMD EPYC).", "PBEsol+U single point (10 atoms, 16 k-points, spin-polarised): 6 s on 4 vCPUs (AMD EPYC).", "HSE06 single point (10 atoms, 3×3×3 k-mesh, spin-polarised): 21 s on 16 vCPUs (AMD EPYC).", "r²SCAN+U single point with independent-particle optics, 2 runs (10 atoms, 6×6×6 k-mesh, spin-polarised): 27 s (1 k-point for the optics, 27 empty bands) and 3.7 min (46 empty bands) on 4 vCPUs (AMD EPYC).", "Together these used 29 vCPU-minutes."]}}